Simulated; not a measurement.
{"formula": "GdMn2Ge2", "space_group": "I4/mmm", "property": "plasma frequency and Fermi velocity", "method": {"name": "r²SCAN", "program": "The DFT code and BoltzTraP2 26.3.1", "known_error": "In our tests on 28 metals, its plasma frequencies missed the measured ones by 13% in the median and were mostly too high, most of all in the magnets Fe and FeSn, at 1.7 and 2.6 times the measured."}, "notes": ["BoltzTraP2 interpolated the bands from 504 irreducible k-points. The sums over the Fermi surface are at 300 K, without spin–orbit coupling, averaged over magnetic domains. The plasma frequency is Drude's, unscreened. All electrons are taken to have one mean free path λ, which isn't calculated. Correlations that make electrons heavier are left out.", "These are the figures of the magnetic order that is given, and can change much with that order.", "The remaining notes are on the crystal's structure and ground state.", "r²SCAN can give a metal moments that are too large, or that the real one lacks, and can choose the wrong order.", "r²SCAN's large moments on Mn made several metals' volumes over 5% too large in our tests."], "caution": "The crystal's structure or ground state is in some doubt; see the notes after the results.", "values": {"plasma_frequency_eV": 2.32, "rms_fermi_velocity_1e5_m_per_s": 2.75, "resistivity_times_mean_free_path_1e-16_ohm_m2": 26.7, "lowest_plasma_frequency_eV": 2.05, "highest_plasma_frequency_eV": 2.45, "resistivity_times_mean_free_path_along_best_axis_1e-16_ohm_m2": 23.5, "resistivity_times_mean_free_path_along_worst_axis_1e-16_ohm_m2": 36.7}, "structure": {"cell": {"a": 4.073, "c": 11.059}, "sites": [["Gd", "2a", 0, 0, 0], ["Mn", "4d", 0, 0.5, 0.25], ["Ge", "4e", 0, 0, 0.3839]], "relaxed_in": "r²SCAN", "starting_structure": "a calculated one from the Materials Project"}, "ground_state": {"method": "r²SCAN", "program": "dft", "energy_above_hull_meV_per_atom": 0, "magnetic_order": "antiferromagnetic", "kind_of_order_is_decided_in_this_method": false}, "notes_on_the_results": {"notes": ["The plasma frequency is 2.45 eV in the ab plane and 2.05 along c, with a root mean square of 2.32. On their own k-mesh, these sums have 0.50 states per eV and atom at the Fermi level.", "The resistivity times λ is 23.5 × 10⁻¹⁶ Ω m² in the ab plane and 36.7 along c, with a harmonic mean of 26.7.", "The remaining notes are on the crystal's structure and ground state.", "The magnetic order is undecided, since the lowest states are too close to rank with confidence.", "In its magnetic order, a distortion strains the crystal by up to 0.3%, which is averaged out in the structure that is given."]}, "run_times": {"this_property": ["r²SCAN single point with band energies, 5 runs (10 atoms, 432 k-points, spin-polarised): from 15 s (bands at 82 k-points) to 35 s (bands at 320 k-points) on 16 vCPUs (AMD EPYC), summing to 2.4 min.", "BoltzTraP2, band interpolation and Boltzmann transport, 3 runs (10 atoms, 14 bands): from 4 s (82 irreducible k-points) to 6 s (504 irreducible k-points) on 4 vCPUs (AMD EPYC), summing to 14 s.", "Together these used 39 vCPU-minutes."]}}